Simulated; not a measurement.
{"formula": "Ir3Zn22", "space_group": "C2/m", "property": "Mössbauer parameters", "of": {"nucleus": "193Ir"}, "method": {"name": "r²SCAN", "program": "dft", "known_error": "These runs use's own PAW data, which differ from the ground state's."}, "notes": ["Spin–orbit coupling is left out, which can move the gradients at and beside Ir. In our tests it moved some heavy elements' by next to nothing, and Bi's in Bi₂Se₃ by over half."], "caution": "Some of these results are doubtful; see the notes after them.", "structure": {"cell": {"a": 13.331, "b": 7.55, "c": 7.655, "beta": 110.07}, "sites": [["Ir", "2a", 0, 0, 0], ["Ir", "4i", 0.3422, 0, 0.5556], ["Zn", "4h", 0, 0.3202, 0.5], ["Zn", "4i", 0.0282, 0, 0.673], ["Zn", "4i", 0.1699, 0, 0.2832], ["Zn", "4i", 0.3127, 0, 0.8796], ["Zn", "4i", 0.3566, 0, 0.2246], ["Zn", "8j", 0.043, 0.2988, 0.1868], ["Zn", "8j", 0.1576, 0.1847, 0.9534], ["Zn", "8j", 0.1918, 0.1915, 0.6053]], "relaxed_in": "r²SCAN", "starting_structure": "a guess, made by putting other elements into another crystal's structure, and relaxing or resizing it with learned potentials"}, "values": {"sites": {"Ir1": {"isomer_shift_mm_per_s": -0.73, "quadrupole_splitting_mm_per_s": -0.65, "Vzz_1e21_V_per_m2": -4.11, "asymmetry": 0.42, "Vzz_axis": "towards a neighbouring Zn"}, "Ir2": {"isomer_shift_mm_per_s": -0.47, "quadrupole_splitting_mm_per_s": 0.18}}, "mean_isomer_shift_mm_per_s": -0.56}, "ground_state": {"method": "r²SCAN", "program": "dft", "energy_above_hull_meV_per_atom": 0, "magnetic_order": "none"}, "notes_on_the_results": {"notes": ["The parameters are for atoms at rest. Velocities are for the γ ray of 73 keV. The splitting has the sign of eQVzz, for the ground level's tabulated quadrupole moment Q of +751 mb (Stone, IAEA, INDC(NDS)-0833, 2021). A site's number counts its element's sites in the structure's order.", "At Ir1, a coarser mesh of k-points changes the quadrupole splitting by 0.10 mm/s.", "At Ir2, a coarser mesh of k-points changes the quadrupole splitting by 0.08 mm/s.", "So its gradient, in 10²¹ V/m², isn't given as a value: Vzz = +1.13 at 47° to its shortest bond (to Zn) and η = 0.23.", "By Löwdin's projections in the DFT code, Ir1's d orbitals hold 8.63 electrons, and dxy + dx²−y² − (dxz + dyz)/2 − dz² is +0.05, with z along the axis of Vzz; Ir2's d orbitals hold 8.65 electrons, and dxy + dx²−y² − (dxz + dyz)/2 − dz² is +0.01, with z along the axis of Vzz. These counts move charge from anions to cations, so they compare only between sites with like neighbours, and to about 0.03 electron. A positive imbalance makes Vzz more positive, but uneven p orbitals, which aren't counted, often outweigh it.", "The isomer shift is against Ir metal, from the density at the nucleus by a straight line that is fitted to the measured shifts of 7 sites. So few sites make the known error itself unsure, and five of them are complex ions, which we calculated in salts of our own choice."]}, "run_times": {"this_property": ["r²SCAN single point with electric field gradients (25 atoms, 280 k-points): 49 s on 16 vCPUs (Intel Xeon).", "r²SCAN single point with electric field gradients on a coarser k-mesh as a check (25 atoms, 144 k-points): 1.8 min on 4 vCPUs (Intel Xeon).", "r²SCAN single point (25 atoms, 245 k-points): 48 s on 16 vCPUs (AMD EPYC).", "Together these used 33 vCPU-minutes."]}}